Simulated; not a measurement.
{"material": "Ta₃B₄ on Cd₂SeTe(001)", "family": "metallic compounds on III–V and II–VI semiconductors", "design": {"semiconductor": "Cd2SeTe", "face": "(001)", "contact": "Ta3B4"}, "name": "Ta₃B₄ on Cd₂SeTe(001)", "semiconductor": "Cd2SeTe", "semiconductor_face": "(001)", "contact": "Ta3B4", "contact_structure": "relaxed from COD 1511517", "contact_space_group": "Immm", "spin": "none, so any magnetic order is left out", "terminating_element": null, "segregated_element": null, "method": "Periodic cells of alternating semiconductor and contact, each with two interfaces and its own orientation of the contact, which takes the strain. The learned potential PET-MAD chose each cell's endings and arrangement. Our DFT code then relaxed all but the semiconductor's middle in r²SCAN (PAW, 480 eV). A barrier joins r²SCAN's Fermi level to the bulk's HSE06 band edges through the electrostatic potential in that middle, with spin–orbit coupling in the valence edge. It and the interface energy are means of the cell's two interfaces. The interface energy is against the bulk semiconductor and the strained contact, whose strain energy is the learned potential's, at the chemical potentials given, which are in the middle of any range that is left free, and against the pure element for any added atoms. That with no reservoir has each cell at the potentials that favour it least, of those that the two crystals allow with the difference between the two mixed elements held as given. A relaxation has settled once its forces are under 0.12 eV/Å and the next step promises under 0.03 eV, or once they are under 0.35 eV/Å and two steps have gained under 0.03 eV.", "check_against_measurements": {"summary": "This method failed its comparison with measurements on such contacts. Against 47 published barriers of cleanly laid contacts on III–V crystals, nearly all pure metals and two on an antimony-covered face, it was 0.30 eV off (root mean square), and 0.19 eV too low on average. The difference between two contacts on one crystal was 0.22 eV off, which is worse than the 0.17 eV of predicting none, though the difference between two semiconductors under one metal did beat that. These compounds, the ordered alloys and interface energies are unchecked. So these values are this method's, and aren't known to be a real contact's.", "properties": {}}, "notes": ["with one cell, the barrier is that of the arrangement found, and another search could give a different one", "every interface is clean and at 0 K; the search lets the outer 3 to 4 Å of each crystal mix, which for a reactive metal can take up most or all of the contact, as that may be only 11 Å thick", "the search is short and can miss the lowest arrangement, and the barriers have no image lowering or band bending", "the k-mesh is shifted to leave out the zone's centre, so states at a band's very edge aren't sampled; a negative barrier means that the Fermi level lies in the band, and its size is rough", "VASP supplied the band edges' small steps from the k-mesh to the true extrema, and the spin–orbit shift", "the two mixed elements' chemical potentials differ as the energies of formation of CdSe and CdTe do, or as nearly as the contact allows", "Cd₂SeTe is an ordered crystal, which stands for the alloy with equal parts", "a parent compound's calculated gap is 0.2 to 0.4 eV too narrow, so this crystal's is probably narrower than the real alloy's", "the comparison with measurements above has no II–VI crystal; in a separate one, electron barriers on ZnS, ZnTe and CdTe were nearly 0.4 eV too low"], "caution": "Some of these results are doubtful; see the notes after them.", "electron_barrier_eV": 0.07, "hole_barrier_eV": 1.03, "hse06_band_gap_eV": 1.1, "interface_energy_J_per_m2": 1.38, "interface_energy_with_no_reservoir_J_per_m2": 2.69, "values_are": "means over the cells", "cells_without_a_result": 0, "barrier_standard_error_eV": 0.71, "barrier_standard_error_is": "from the difference between a cell's two interfaces", "chemical_potentials_against_the_elements_eV": {"Cd": -0.55, "Se": -0.95, "Te": -0.55, "Ta": -0.96, "B": -0.72}, "cells": [{"contact_face": "(001)", "contact_strains_percent": [1.6, -3.2], "area_angstrom2": 40.5, "formula": "B32Cd17Se11Ta28Te11", "electron_barrier_eV": 0.07, "hole_barrier_eV": 1.03, "interface_energy_J_per_m2": 1.38, "rough_electron_barriers_at_the_semiconductors_upper_and_lower_faces_from_the_field_in_its_middle_eV": [0.78, -0.64], "k_mesh": [4, 4, 1], "largest_force_eV_per_angstrom": 0.07, "relaxation_settled": true, "thickest_mixed_layer_angstrom": 0.0, "contact_atoms": 60, "contact_atoms_over_3.6_angstrom_from_the_semiconductors": 46, "structure_from_the_learned_potential": {"lattice_angstrom": [[4.5, 4.501, 0.0], [-4.5, 4.501, 0.0], [-2.168, -0.843, 47.045]], "species": ["Ta", "Ta", "Ta", "Ta", "B", "B", "B", "B", "B", "B", "B", "B", "Ta", "Ta", "Ta", "Ta", "Se", "Se", "Se", "Te", "Cd", "Cd", "Te", "Te", "Cd", "Cd", "Se", "Se", "Cd", "Cd", "Te", "Te", "Cd", "Cd", "Se", "Se", "Cd", "Cd", "Te", "Te", "Cd", "Cd", "Se", "Se", "Cd", "Cd", "Te", "Te", "Cd", "Cd", "Se", "Se", "Cd", "Te", "Te", "Ta", "Ta", "Ta", "Ta", "B", "B", "B", "B", "B", "B", "B", "B", "Ta", "Ta", "Ta", "Ta", "Ta", "Ta", "Ta", "Ta", "B", "B", "B", "B", "B", "B", "B", "B", "Ta", "Ta", "Ta", "Ta", "B", "B", "B", "B", "B", "B", "B", "B", "Ta", "Ta", "Ta", "Ta"], "cartesian_positions_angstrom": [[-1.205, 6.482, -19.543], [1.06, 4.215, -19.543], [-3.456, 4.232, -19.542], [-1.19, 1.966, -19.541], [-1.195, 4.224, -18.835], [1.052, 6.474, -18.832], [1.053, 1.974, -18.723], [3.304, 4.224, -18.72], [-0.073, 5.348, -17.917], [-2.322, 3.102, -17.91], [2.184, 3.102, -17.78], [-0.079, 0.841, -17.772], [-0.035, 7.55, -16.94], [-2.292, 5.331, -16.934], [2.128, 5.381, -16.934], [-0.09, 3.128, -16.928], [-2.317, 3.085, -15.334], [-0.084, 5.343, -15.314], [1.014, 1.883, -14.88], [3.34, 4.331, -14.559], [2.314, 6.639, -12.781], [2.212, 2.562, -12.549], [0.058, 6.692, -11.07], [-0.054, 2.288, -10.949], [0.02, 8.95, -9.318], [-0.009, 4.528, -9.203], [2.278, 4.496, -7.839], [-2.272, 4.504, -7.82], [-2.25, 6.751, -6.324], [2.25, 6.751, -6.324], [0.0, 6.751, -4.631], [0.0, 2.25, -4.631], [0.0, 0.0, -2.94], [0.0, 4.501, -2.94], [2.25, 4.501, -1.47], [-2.25, 4.501, -1.47], [-2.25, 6.751, 0.0], [2.25, 6.751, 0.0], [0.0, 6.751, 1.693], [0.0, 2.25, 1.693], [0.0, 0.0, 3.384], [0.0, 4.501, 3.384], [2.25, 4.501, 4.854], [-2.25, 4.501, 4.854], [-2.25, 6.751, 6.324], [2.25, 6.751, 6.324], [0.008, 6.741, 8.01], [-0.008, 2.241, 8.011], [-4.499, 4.489, 9.726], [0.005, 4.49, 9.729], [-2.249, 4.7, 11.213], [2.253, 4.284, 11.219], [-2.247, 2.243, 11.537], [-0.005, 2.248, 14.125], [0.026, 6.751, 14.126], [0.012, 4.503, 16.078], [-4.49, 4.505, 16.078], [-2.24, 6.754, 16.084], [-2.238, 2.253, 16.084], [-2.238, 4.504, 16.843], [2.262, 4.504, 16.844], [0.008, 6.755, 16.98], [0.013, 2.254, 16.981], [-3.364, 3.381, 17.871], [-1.116, 5.627, 17.87], [-1.115, 1.126, 17.872], [1.138, 3.381, 17.871], [-3.361, 5.625, 18.64], [1.138, 5.626, 18.64], [-1.119, 3.383, 18.641], [-1.119, 7.883, 18.64], [-1.115, 5.631, 20.472], [1.135, 3.381, 20.473], [-3.365, 3.381, 20.473], [-1.115, 1.13, 20.473], [1.135, 5.631, 21.203], [-1.115, 7.881, 21.203], [-1.114, 3.38, 21.203], [-3.366, 5.632, 21.203], [0.009, 4.504, 22.178], [-2.241, 6.754, 22.178], [-2.241, 2.253, 22.178], [-4.492, 4.504, 22.178], [0.01, 2.254, 23.07], [-2.24, 4.504, 23.069], [2.26, 4.504, 23.071], [0.01, 6.755, 23.069], [0.009, 4.504, 23.962], [-2.242, 6.756, 23.962], [-2.241, 2.254, 23.962], [-4.492, 4.506, 23.962], [-1.116, 3.381, 24.939], [-3.366, 5.631, 24.938], [1.134, 5.631, 24.94], [-1.116, 7.882, 24.939], [1.134, 3.381, 25.667], [-1.116, 5.632, 25.662], [-1.116, 1.131, 25.666], [-3.366, 3.381, 25.662]]}, "structure_relaxed_in_r2scan": {"lattice_angstrom": [[4.5, 4.501, 0.0], [-4.5, 4.501, 0.0], [-2.159, -0.849, 47.063]], "species": ["Ta", "Ta", "Ta", "Ta", "B", "B", "B", "B", "B", "B", "B", "B", "Ta", "Ta", "Ta", "Ta", "Se", "Se", "Se", "Te", "Cd", "Cd", "Te", "Te", "Cd", "Cd", "Se", "Se", "Cd", "Cd", "Te", "Te", "Cd", "Cd", "Se", "Se", "Cd", "Cd", "Te", "Te", "Cd", "Cd", "Se", "Se", "Cd", "Cd", "Te", "Te", "Cd", "Cd", "Se", "Se", "Cd", "Te", "Te", "Ta", "Ta", "Ta", "Ta", "B", "B", "B", "B", "B", "B", "B", "B", "Ta", "Ta", "Ta", "Ta", "Ta", "Ta", "Ta", "Ta", "B", "B", "B", "B", "B", "B", "B", "B", "Ta", "Ta", "Ta", "Ta", "B", "B", "B", "B", "B", "B", "B", "B", "Ta", "Ta", "Ta", "Ta"], "cartesian_positions_angstrom": [[-1.218, 6.49, -19.542], [1.055, 4.214, -19.544], [-3.47, 4.241, -19.538], [-1.197, 1.965, -19.539], [-1.204, 4.228, -18.84], [1.04, 6.478, -18.83], [1.043, 1.98, -18.664], [3.291, 4.225, -18.68], [-0.077, 5.353, -17.915], [-2.336, 3.102, -17.912], [2.175, 3.107, -17.773], [-0.091, 0.844, -17.759], [-0.053, 7.561, -16.901], [-2.3, 5.327, -16.91], [2.124, 5.377, -16.9], [-0.109, 3.136, -16.9], [-2.327, 3.098, -15.329], [-0.097, 5.353, -15.262], [1.001, 1.874, -14.907], [3.319, 4.349, -14.511], [2.33, 6.649, -12.792], [2.239, 2.498, -12.614], [0.068, 6.68, -11.056], [-0.013, 2.286, -10.946], [0.026, 8.949, -9.328], [0.003, 4.517, -9.208], [2.288, 4.496, -7.824], [-2.264, 4.504, -7.809], [-2.25, 6.751, -6.324], [2.25, 6.751, -6.324], [0.0, 6.751, -4.631], [0.0, 2.25, -4.631], [0.0, 0.0, -2.94], [0.0, 4.501, -2.94], [2.25, 4.501, -1.47], [-2.25, 4.501, -1.47], [-2.25, 6.751, 0.0], [2.25, 6.751, 0.0], [0.0, 6.751, 1.693], [0.0, 2.25, 1.693], [0.0, 0.0, 3.384], [0.0, 4.501, 3.384], [2.25, 4.501, 4.854], [-2.25, 4.501, 4.854], [-2.25, 6.751, 6.324], [2.25, 6.751, 6.324], [0.007, 6.747, 7.999], [-0.006, 2.247, 7.999], [-4.498, 4.496, 9.733], [0.004, 4.497, 9.735], [-2.248, 4.707, 11.206], [2.254, 4.29, 11.208], [-2.247, 2.248, 11.613], [-0.007, 2.253, 14.095], [0.028, 6.75, 14.096], [0.011, 4.501, 16.046], [-4.492, 4.505, 16.047], [-2.241, 6.756, 16.044], [-2.238, 2.252, 16.05], [-2.241, 4.505, 16.826], [2.26, 4.503, 16.826], [0.006, 6.755, 16.968], [0.013, 2.25, 16.968], [-3.365, 3.381, 17.841], [-1.118, 5.627, 17.841], [-1.117, 1.125, 17.847], [1.137, 3.378, 17.846], [-3.36, 5.623, 18.638], [1.137, 5.625, 18.635], [-1.119, 3.383, 18.634], [-1.12, 7.883, 18.636], [-1.114, 5.63, 20.474], [1.133, 3.377, 20.47], [-3.367, 3.377, 20.474], [-1.115, 1.129, 20.472], [1.136, 5.628, 21.195], [-1.117, 7.88, 21.195], [-1.115, 3.379, 21.194], [-3.365, 5.629, 21.194], [0.009, 4.503, 22.173], [-2.241, 6.754, 22.173], [-2.241, 2.253, 22.174], [-4.491, 4.504, 22.174], [0.009, 2.255, 23.073], [-2.24, 4.503, 23.077], [2.259, 4.502, 23.076], [0.01, 6.753, 23.075], [0.009, 4.503, 23.975], [-2.242, 6.753, 23.975], [-2.239, 2.253, 23.975], [-4.492, 4.503, 23.975], [-1.116, 3.378, 24.954], [-3.368, 5.629, 24.955], [1.132, 5.629, 24.959], [-1.116, 7.878, 24.959], [1.133, 3.378, 25.674], [-1.115, 5.628, 25.678], [-1.117, 1.128, 25.67], [-3.367, 3.376, 25.676]]}}], "notes_on_the_results": {"notes": ["in cell 1 the two interfaces together are rich in the semiconductor's anions, as the search could choose among a face's endings and add atoms; a real contact with fewer to draw on could have another barrier", "at electron barriers under 0.14 eV the Fermi level is inside r²SCAN's own conduction band, whose electrons may hold the barrier up", "the search could add or remove atoms at the chemical potentials given, as if from a reservoir, and the interface energy includes what that gained; had the two crystals been their only source, with pure elements left over or the alloy's proportions shifted, the same cells would give 2.69 J/m², or less if those elements reacted in turn", "along (001) this ordered alloy is a stack of pure planes, and the search tried only three of each face's four endings, so which parent compound's layer meets the contact, and a surplus of up to a plane, may come from that limit or from only a slight preference"]}, "run_times": ["structure search with the learned potential PET-MAD (99 atoms): 737 s on 16 vCPUs (AMD EPYC).", "r²SCAN relaxation in our DFT code (99 atoms): 88 s on 16 vCPUs (AMD EPYC).", "r²SCAN single point in our DFT code (99 atoms): 470 s on 16 vCPUs (AMD EPYC)."]}